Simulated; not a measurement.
{"formula": "Sr6ZrO8", "space_group": "Fm-3m", "property": "orbital make-up of the electronic states", "method": {"name": "r²SCAN, with Löwdin's projections of the states", "program": "our DFT code", "known_error": "In our tests on 61 crystals, our DFT code and VASP agreed within 0.05 eV on a centre and 1 point on a share nine times in ten, but another choice of orbitals often changes a share by 10 to 60% of itself, and typically moves a centre by 0.1 eV, or by 0.3 for an early metal's d and 0.7 for a metal's p."}, "notes": ["Our DFT code projects the states on free atoms' orbitals, made orthogonal by Löwdin's method, and our own script averages over energy, so counts and shares are approximate.", "A shell's centre is the mean energy of the middle 80% of its filled states, over all its element's atoms, and its marks are the means around their 10% and 90% points. Its count includes its share of the bonds, so a formally empty shell has one too.", "What a shell has below the lowest energy that is counted, as in the 2s bands of N, O and F, is left out, so its count can be short.", "Energies are from the valence-band top, and states are counted down to −12 eV. A shell may have gaps between its marks, so its centre is a mean and needn't be a level. Weight in a distant band can pull a mark far out, and the centre too.", "The shares of the highest filled and the lowest empty state are means over any states that are degenerate with them. Those within 0.3 eV can differ, since a flatter band nearby can outweigh that state.", "The rest of the states lies in shells that aren't named, such as most elements' outer s, or in no orbital, as between the atoms. At the lowest empty state it is so large that the named shells are a poor description. Most metals' empty p shells aren't projected on, so their neighbours' counts and shares take in part of that weight.", "The empty d shell of Sr is projected on for the shares, and not for the counts.", "The d shell of Sr is wide enough to take in part of the neighbours' states, so its weight in the filled states can be too high.", "The remaining notes are on the crystal's structure and ground state.", "The gap in r²SCAN is typically 20 to 30% too narrow, by our tests."], "structure": {"cell": {"a": 10.145}, "sites": [["Sr", "24d", 0, 0.25, 0.25], ["Zr", "4a", 0, 0, 0], ["O", "8c", 0.25, 0.25, 0.25], ["O", "24e", 0.211, 0, 0]], "relaxed_in": "r²SCAN", "starting_structure": "a calculated one from the Alexandria database"}, "values": {"filled_shells": {"Zr 4d": {"electrons_per_atom": 1.8, "centre_eV": -1.93, "lower_mark_eV": -2.3, "upper_mark_eV": -1.3}, "O 2p": {"electrons_per_atom": 5.3, "centre_eV": -0.96, "lower_mark_eV": -2.0, "upper_mark_eV": -0.2}}, "shares_within_0.3_eV_of_the_valence_band_top_percent": {"O 2p": 93, "Sr 4d": 4, "the rest": 3}, "shares_within_0.3_eV_of_the_conduction_band_bottom_percent": {"Sr 4d": 66, "Zr 4d": 10, "O 2p": 7, "the rest": 17}, "shares_of_the_highest_filled_state_percent": {"O 2p": 95, "Sr 4d": 2, "the rest": 3}, "shares_of_the_lowest_empty_state_percent": {"Sr 4d": 22, "O 2p": 9, "the rest": 69}}, "ground_state": {"method": "r²SCAN", "program": "our DFT code", "energy_above_hull_meV_per_atom": 19, "magnetic_order": "none"}, "run_times": {"this_property": ["Our DFT code, r²SCAN single point with density of states, 2 runs (15 atoms, 5×5×5 k-mesh, 10×10×10 k-mesh for the density of states): 8 s each on 16 vCPUs (AMD EPYC).", "Of these, the runs added for the analysis of the shells used 2.1 vCPU-minutes.", "Of these, the runs added for the analysis of the band edges used 2.1 vCPU-minutes."]}}